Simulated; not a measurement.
{"formula": "Li2CeBr6", "space_group": "P-31m", "property": "lattice thermal conductivity", "of": {"temperature_K": 300}, "method": {"name": "the phonons' Boltzmann equation with three-phonon, four-phonon and isotope scattering, and wave-like tunnelling between branches, on forces from r²SCAN+rVV10", "program": "The DFT code, phono3py 4.13 and FourPhonon 1.3, with our own scripts for the force constants", "known_error": "In our tests near 300 K, some in PBEsol, crystals that were too anharmonic for this method or had imaginary modes came out at 0.3 to 4 times the measured value."}, "notes": ["The crystal is taken as perfectly ordered, and any mixing of its elements on one kind of site, as in a solid solution, would usually lower the conductivity, and greatly if their masses differ widely.", "Wavevectors q are in the reciprocal axes of the conventional cell.", "The remaining notes are on the crystal's structure and ground state.", "r²SCAN leaves the 4f electron of trivalent Ce at the Fermi level, which can make an insulator a metal. A partly filled 4f shell has several states in r²SCAN, and a calculation can end in one that is up to 0.1 eV per atom above the lowest.", "The gap of a halide in r²SCAN+rVV10 is typically 25 to 35% too narrow, by our tests."], "caution": "Some of these results are doubtful; see the notes after them.", "values": {"conductivity_W_per_m_K": null}, "structure": {"cell": {"a": 6.838, "c": 6.28}, "sites": [["Li", "2c", "1/3", "2/3", 0], ["Ce", "1a", 0, 0, 0], ["Br", "6k", 0.3385, 0, 0.2464]], "relaxed_in": "r²SCAN+rVV10", "starting_structure": "a calculated one, made by putting other elements into a structure from the Materials Project or the Crystallography Open Database and relaxing it with the learned potential PET-OMat"}, "ground_state": {"method": "r²SCAN+rVV10", "program": "dft", "energy_above_hull_meV_per_atom": 0, "magnetic_order": "none"}, "notes_on_the_results": {"notes": ["The conductivity isn't settled, since at 300 K the calculated widths of its phonons are on average 17.0% of their frequencies, counting none as over 100%, and we trust this perturbation theory only up to 8%. The fitted force constants give no imaginary phonon.", "The solution itself came to 0.76 W/(m K), as a mean over directions. That and the figures below may be far off, and count as no values. In our tests, crystals that were too anharmonic mostly came out at 0.4 to 0.9 times their measured conductivities, but CuI at 4 times. The force constants were fitted to the forces in 100 randomly displaced supercells, with Born charges found by perturbation theory with r²SCAN.", "By direction, the solution came to 0.90 W/(m K) in the plane of a and b, and 0.48 along c. Across weak bonds the value is the least sure: in three layered crystals, other random supercells moved it by 11 to 24%, and the ratio of the best direction to the worst by up to 37%.", "The heat capacity is 1.41 MJ/(m³ K). In displacements as large as classical thermal motion's, the cubic forces are 24% of the harmonic ones. The strongest bonds set that figure, which says little of a loosely held atom. Over all the modes, most of which carry little heat, the phonons' widths are on average 17.0% of their frequencies. Four-phonon collisions make 11% of the scattering of those that carry the heat.", "Half of the heat is carried by phonons below 26 cm⁻¹, and nine tenths below 62, in a spectrum that reaches 285 and whose widest gap runs from 103 to 134. Half is carried by free paths of over 12 nm, in modes that hold 1.3% of the heat capacity. Half is carried by phonons that are faster than 1.5 km/s, and half by those that live longer than 7.2 ps. These medians follow whichever modes still carry the heat, so more scattering can raise them.", "By frequency, in steps of 10 cm⁻¹ from zero, the shares of the heat are 5, 32, 23, 16, 8, 5, 2, 3 and 3%, with 3% above 90. By branch, counted from the lowest at each wavevector, the first 6 carry 28, 27, 29, 2, 2 and 2%, and the other 21 together 10%.", "These are the 8 modes with the largest shares of the heat on this mesh of 1,331 wavevectors, each with its number of equivalent wavevectors, its frequency, speed and lifetime, and their joint share: branch 3 at q = (1/11, 0, 0), ×6, 15 cm⁻¹, 2.9 km/s, 26 ps, 4.9%; branch 3 at q = (1/11, 0, 1/11), ×12, 17 cm⁻¹, 2.6 km/s, 17 ps, 4.2%; branch 2 at q = (1/11, 0, 1/11), ×12, 11 cm⁻¹, 1.6 km/s, 40 ps, 4.0%; branch 1 at q = (1/11, 0, 1/11), ×12, 10 cm⁻¹, 1.6 km/s, 31 ps, 3.1%; branch 2 at q = (1/11, 0, 0), ×6, 9 cm⁻¹, 1.7 km/s, 37 ps, 2.5%; branch 3 at q = (0, 0, 1/11), ×2, 11 cm⁻¹, 2.3 km/s, 58 ps, 2.4%; branch 1 at q = (1/11, 0, 0), ×6, 6 cm⁻¹, 1.1 km/s, 50 ps, 1.4%; branch 2 at q = (1/11, 0, 2/11), ×12, 17 cm⁻¹, 1.7 km/s, 15 ps, 1.3%. The modes nearest Γ also stand for the longer waves that the mesh misses, so their shares, and those of the lowest frequencies, depend on the mesh.", "It would be 11% higher without four-phonon scattering, the same with one isotope of each element, and 2% lower by relaxation times, which treat every collision as resisting the flow. Tunnelling between modes gives 19% of it, or 0.15 W/(m K), which is left out of the shares of the heat above. Our own correction for the longest sound waves, which phono3py's mesh samples poorly, gives 8% of the conductivity. In grains of 100 nm, whose walls scatter every phonon, it is 0.65 W/(m K), or 86% as much. That includes 0.15 W/(m K) of tunnelling, which was calculated again with the walls' scattering added to the modes' widths. Of the heat in those grains, tunnelling aside, half is carried below 29 cm⁻¹ and nine tenths below 73, and the lowest three branches carry 81%. With tunnelling, the conductivity within such a grain is 0.78 W/(m K) along a, 0.78 along b and 0.38 along c. Tunnelling isn't calculated again for the mean values without four-phonon scattering and with one isotope of each element, but is held at 0.15 W/(m K).", "By the fitted force constants, the lowest optical mode at Γ is 54 cm⁻¹, with 67% of its kinetic energy on Br and 30% on Ce; and the lowest mode of the waves that double the cell, at A, is 20 cm⁻¹, moving the atoms mostly perpendicular to c, with 75% of its kinetic energy on Br and 23% on Ce. Under 40 cm⁻¹ the fit can be off by tens of cm⁻¹, and can hide a weak instability. A mode can be low because its atoms are heavy, so these shares needn't show which atom is held most loosely.", "At 300 K its phonons are strongly damped. Heat then also shifts their frequencies, which is left out, and can change the value by a third or more.", "A separate calculation of its harmonic spectrum, by frozen waves, found no imaginary mode at its own wavevectors.", "The remaining notes are on the crystal's structure and ground state.", "Its Ce comes out tetravalent, with no moment, which is doubtful in a compound without N, O, F or Cl: in our tests Ce was trivalent in all 30 such compounds that had a gap and a measured structure, though most of their formulas ask for that. So the real crystal, if it exists, may have moments on Ce, and then a narrower gap or none, whatever the method's usual error."]}, "run_times": {"this_property": ["Drawing of randomly displaced supercells: 1 s on 4 vCPUs (AMD EPYC).", "r²SCAN+rVV10 single point, 100 runs: from 5 s (27 atoms, 12 k-points) to 26 s (45 atoms, 2×2×2 k-mesh) on 16 vCPUs, summing to 24 min.", "r²SCAN+rVV10 single point, 4 runs (27 atoms, 2×2×2 k-mesh): 21 to 30 s each on 4 vCPUs (Intel Xeon), summing to 97 s.", "r²SCAN DFPT permittivity and Born charges with their ground state (9 atoms, 96 k-points, 96-point k-mesh for the field's response in a reduced basis, 360-point k-mesh for the sum of the electric susceptibility): 2.2 min on 16 vCPUs (Intel Xeon).", "phono3py and FourPhonon, phonon Boltzmann transport with three-phonon scattering and randomly sampled four-phonon processes, after a fit of force constants to given forces (9 atoms, 1,331 three-phonon q-points): 4.7 min on 16 vCPUs (AMD EPYC).", "Together these used 8.3 vCPU-hours."]}}